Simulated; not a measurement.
{"formula": "MnGaSn2S5", "space_group": "Cmc2_1", "property": "phonon spectrum", "method": {"name": "harmonic phonons by finite displacements in r²SCAN+rVV10", "program": "Our DFT code for the forces and phonopy 4.13 for the interpolation, with our own scripts for the force constants and sums", "known_error": "In our tests of r²SCAN, 11 of 136 crystals with a measured structure had an imaginary mode, and in 7 crystals whose lowest mode was at 20i to 73i cm⁻¹, VASP's lay within 9 cm⁻¹ of it."}, "notes": ["The force constants are from frozen waves at 8 distinct wavevectors, on a superlattice that is at least 7 Å across. The softest waves were calculated again with more k-points. One further wave was calculated apart, and the interpolation doesn't use it.", "Its magnetic state has less symmetry than its space group, as has any distortion that comes with it, which can split modes, and where it makes two kinds of one named point, the softer is listed.", "The electrons are smeared by 0.15 eV, which weakens any anomaly that comes from the Fermi surface.", "r²SCAN can invent an imaginary mode in a magnetic metal: in our test it gave a stable ferromagnet (hcp Co) a large one, in two programs.", "The k-points can move a metal's low modes far: in our tests a denser mesh raised one by half in one metal, and made a large imaginary one real in another.", "Wavevectors q are in the reciprocal axes of the conventional cell. After ≡ comes the shortest equivalent one.", "The values leave out spin–orbit coupling.", "The remaining notes are on the crystal's structure and ground state.", "r²SCAN+rVV10 can give a metal moments that are too large, or that the real one lacks, and can choose the wrong order."], "caution": "Some of these results are doubtful; see the notes after them.", "structure": {"cell": {"a": 3.63, "b": 18.105, "c": 11.923}, "sites": [["Mn", "4a", 0, 0.2173, 0], ["Ga", "4a", 0, 0.4354, 0.4326], ["Sn", "4a", 0, 0.104, 0.2711], ["Sn", "4a", 0, 0.1324, 0.6335], ["S", "4a", 0, 0.0399, 0.0417], ["S", "4a", 0, 0.2836, 0.6326], ["S", "4a", 0, 0.3142, 0.3744], ["S", "4a", 0, 0.3535, 0.9789], ["S", "4a", 0, 0.4983, 0.2689]], "relaxed_in": "r²SCAN+rVV10", "starting_structure": "a calculated one from the Alexandria database"}, "values": {"has_imaginary_modes": null, "highest_frequency_cm-1": 382, "optical_frequencies_at_gamma_cm-1": [36, 37, 43, 45, 49, 49, 59, 61, 62, 68, 71, 74, 80, 87, 96, 97, 99, 104, 111, 134, 138, 160, 164, 193, 201, 206, 208, 210, 213, 213, 219, 229, 230, 241, 246, 258, 258, 263, 265, 273, 274, 305, 309, 320, 321, 336, 341, 342, 342, 358, 378], "frequencies_at_zone_boundary_cm-1": {"q = (1/2, 1/2, 0)": [20, 31, 49, 50, 65, 65, 79, 80, 83, 83, 92, 96, 98, 105, 105, 111, 125, 127, 134, 134, 157, 158, 166, 172, 173, 182, 185, 186, 196, 203, 210, 214, 219, 226, 237, 239, 250, 252, 255, 260, 269, 274, 282, 283, 284, 286, 318, 320, 325, 326, 341, 343, 373, 382], "q = (1, 0, 0) ≡ (0, 1, 0)": [21, 29, 30, 33, 36, 43, 47, 48, 49, 56, 58, 68, 72, 72, 76, 76, 85, 95, 96, 96, 104, 115, 127, 132, 177, 183, 194, 203, 205, 208, 211, 212, 216, 220, 228, 231, 237, 245, 253, 263, 264, 265, 272, 275, 309, 310, 321, 321, 337, 342, 342, 345, 359, 378], "q = (1/2, 1/2, 1/2)": [26, 26, 49, 49, 65, 65, 80, 80, 83, 83, 94, 94, 102, 102, 108, 108, 126, 126, 134, 134, 159, 159, 169, 169, 177, 177, 186, 186, 201, 201, 211, 211, 222, 222, 240, 240, 248, 248, 258, 258, 269, 269, 283, 283, 286, 286, 319, 319, 326, 326, 342, 342, 378, 378], "q = (0, 0, 1/2)": [26, 26, 28, 28, 36, 36, 46, 46, 50, 50, 63, 63, 72, 72, 83, 83, 89, 89, 97, 97, 107, 107, 136, 136, 162, 162, 195, 195, 208, 208, 212, 212, 216, 216, 231, 231, 243, 243, 254, 254, 264, 264, 279, 279, 306, 306, 322, 322, 338, 338, 342, 342, 370, 370], "q = (1, 0, 1/2) ≡ (0, 1, 1/2)": [30, 30, 35, 35, 38, 38, 46, 46, 52, 52, 70, 70, 71, 71, 78, 78, 88, 88, 96, 96, 106, 106, 130, 130, 179, 179, 196, 196, 208, 208, 211, 211, 219, 219, 230, 230, 239, 239, 256, 256, 264, 264, 280, 280, 308, 308, 323, 323, 341, 341, 342, 342, 369, 369]}, "dispersion_cm-1": {"(ζ, 0, 0)": {"ζ = 0": [0, 0, 0, 36, 37, 43, 45, 49, 49, 59, 61, 62, 68, 71, 74, 80, 87, 96, 97, 99, 105, 111, 134, 138, 160, 164, 193, 201, 206, 208, 210, 213, 213, 219, 229, 230, 241, 246, 258, 258, 263, 265, 273, 274, 305, 309, 320, 321, 336, 341, 342, 342, 358, 378], "ζ = 1/2*": [20, 31, 49, 49, 65, 65, 80, 80, 83, 83, 91, 97, 97, 104, 106, 111, 125, 127, 134, 136, 157, 159, 167, 170, 174, 181, 185, 187, 196, 204, 209, 213, 219, 227, 237, 239, 249, 253, 254, 260, 269, 274, 282, 283, 284, 286, 318, 320, 325, 326, 341, 343, 373, 382], "ζ = 1": [21, 29, 30, 33, 36, 43, 47, 48, 49, 56, 58, 68, 72, 72, 76, 76, 85, 95, 96, 96, 104, 115, 127, 132, 177, 183, 194, 203, 205, 208, 211, 212, 216, 220, 228, 231, 237, 245, 253, 263, 264, 265, 272, 275, 309, 310, 321, 321, 337, 342, 342, 345, 359, 378]}, "(0, ζ, 0)": {"ζ = 0": [0, 0, 0, 36, 37, 43, 45, 49, 49, 59, 61, 62, 68, 71, 74, 80, 87, 96, 97, 99, 105, 111, 134, 138, 160, 164, 193, 201, 206, 208, 210, 213, 213, 219, 229, 230, 241, 246, 258, 258, 263, 265, 273, 274, 305, 309, 320, 321, 336, 341, 342, 342, 358, 378], "ζ = 1/2*": [15, 19, 21, 32, 38, 42, 44, 49, 49, 58, 61, 65, 70, 73, 75, 78, 90, 93, 96, 97, 104, 113, 131, 134, 170, 173, 194, 202, 207, 208, 210, 211, 215, 220, 228, 231, 239, 246, 254, 263, 263, 265, 273, 275, 307, 310, 321, 321, 336, 342, 342, 343, 358, 378], "ζ = 1": [21, 29, 30, 33, 36, 43, 47, 48, 49, 56, 58, 68, 72, 72, 76, 76, 85, 95, 96, 96, 104, 115, 127, 132, 177, 183, 194, 203, 205, 208, 211, 212, 216, 220, 228, 231, 237, 245, 253, 263, 264, 265, 272, 275, 309, 310, 321, 321, 337, 342, 342, 345, 359, 378]}, "(0, 0, ζ)": {"ζ = 0": [0, 0, 0, 36, 37, 43, 45, 49, 49, 59, 61, 62, 68, 71, 74, 80, 87, 96, 97, 99, 105, 111, 134, 138, 160, 164, 193, 201, 206, 208, 210, 213, 213, 219, 229, 230, 241, 246, 258, 258, 263, 265, 273, 274, 305, 309, 320, 321, 336, 341, 342, 342, 358, 378], "ζ = 1/4*": [14, 15, 19, 33, 39, 39, 44, 48, 49, 56, 60, 65, 71, 73, 75, 82, 86, 96, 96, 97, 106, 110, 134, 137, 161, 164, 194, 198, 207, 209, 211, 212, 213, 218, 230, 231, 241, 245, 256, 256, 263, 265, 276, 278, 306, 308, 321, 322, 337, 340, 342, 342, 362, 376], "ζ = 1/2": [26, 26, 28, 28, 36, 36, 46, 46, 50, 50, 63, 63, 72, 72, 83, 83, 89, 89, 97, 97, 107, 107, 136, 136, 162, 162, 195, 195, 208, 208, 212, 212, 216, 216, 231, 231, 243, 243, 254, 254, 264, 264, 279, 279, 306, 306, 322, 322, 338, 338, 342, 342, 370, 370]}}, "density_of_states": {"bin_width_cm-1": 20, "percent_of_modes": [1, 4, 7, 7, 8, 7, 5, 3, 5, 3, 8, 9, 7, 5, 4, 4, 5, 4, 3, 0], "percent_imaginary": 1.7}, "mean_frequency_cm-1": null, "zero_point_energy_meV_per_atom": null, "vibrational_entropy_J_per_K_mol_atoms": null, "isochoric_heat_capacity_J_per_K_mol_atoms": null}, "ground_state": {"method": "r²SCAN+rVV10", "program": "our DFT code", "energy_above_hull_meV_per_atom": 59, "magnetic_order": "antiferromagnetic"}, "notes_on_the_results": {"notes": ["It isn't settled whether any mode is imaginary. Although no mode is imaginary at the wavevectors that were calculated, the interpolation makes 1.7% of the modes between them imaginary, down to 49i cm⁻¹. Calculated directly at q = (1/4, 3/4, 0), where it gave 49i, the lowest mode is 20 cm⁻¹. At its other dips, calculated directly, the lowest mode is 29 cm⁻¹ at q = (1/4, 1/4, 1/2).", "The zone's boundary is listed only where a wave doubles the cell. The softest mode there has 96% of its kinetic energy on Sn. Sn moves furthest.", "The sums over the modes don't count as values, since they need every mode to be real, which is in doubt. With every imaginary mode, which is 1.7% of all, taken as a real one of the same size, the sums over the zone give a mean frequency of 184 cm⁻¹, a zero-point energy of 34.3 meV per atom, and at 298 K an entropy of 34.4 and a heat capacity of 23.0 J/(K·mol of atoms).", "It's calculated as a metal, without LO–TO splitting, so if the real crystal has a gap, the top of each band of modes may be too low.", "The forces are those of its calculated antiferromagnetic order at 0 K.", "The dispersion's lines are in the reciprocal axes of the conventional cell, and run from Γ up to the wave that doubles the primitive cell. A point with * is interpolated, which is least sure for the lowest branches, and can make a real mode imaginary. On a superlattice under 10 Å across, a low mode with * can be off by half or more, as one was in our test of HfVGe. The moments make some equivalent directions unlike. Each line is only one of those, and its indices don't say which. Here the interpolation may well make the lowest modes too soft.", "The remaining notes are on the crystal's structure and ground state.", "The ground state's bands, in r²SCAN+rVV10, touch or overlap only slightly, and that functional can close a real gap."]}, "run_times": {"this_property": ["Our DFT code, r²SCAN+rVV10 single point, 355 runs (spin-polarised): from 59 s (36 atoms, 64 k-points) to 15 min (144 atoms, 18 k-points) on 16 vCPUs, summing to 30 h.", "Our DFT code, r²SCAN+rVV10 single point, 27 runs (72 atoms, 96 k-points, spin-polarised): 3.7 to 12 min each on 32 vCPUs, summing to 3.7 h.", "phonopy, phonon spectrum and thermal properties from given force constants (18 atoms): 2 s on 4 vCPUs (AMD EPYC).", "phonopy, phonon density of states from given force constants (18 atoms): 2 s on 4 vCPUs (AMD EPYC).", "phonopy, phonon dispersion from given force constants (18 atoms): 2 s on 4 vCPUs (AMD EPYC).", "Together these used 601 vCPU-hours."]}}